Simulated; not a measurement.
{"formula": "Ti4AuZnN2", "space_group": "P-6m2", "property": "relaxed structure and formation energy", "method": {"name": "r²SCAN", "program": "dft", "known_error": "On compounds other than oxides and halides in our tests, it missed measured formation enthalpies by 0.06 eV per atom and volumes by 1.6% on average. Its competing phases and elements may have used any of our builds. Put on one zero, their energies agreed within 0.13 meV per atom in nine of ten, but about one magnetic run in fifty ended in another state."}, "notes": ["A learned potential took the relaxation's first steps, and DFT finished it. No distortion of lower symmetry was looked for, except any that an order of spins or orbitals brings, so the crystal may be unstable against one.", "The values with spin–orbit coupling rest on a further run, with no atom moved. All the others leave it out.", "The hull is built from a list of measured and predicted phases of these elements, in the same method. Most of those were relaxed by a learned potential and then loosely by DFT, which in a few left the potential's cell as it was.", "In our tests the cohesive energies of 22 transition metals missed by 0.4 eV per atom on average, and a compound carries its elements' errors in proportion.", "The states at the Fermi level are averaged over about 0.1 eV.", "A label such as Ti1 counts that element's sites, in the structure's order.", "Our list of phases has no other structure of this formula, so none was compared."], "values": {"formation_energy_eV_per_atom": -1.179, "energy_above_hull_meV_per_atom": 42, "cohesive_energy_eV_per_atom": 5.33, "band_gap_eV": 0.0, "states_at_fermi_level_per_eV_per_atom": 0.38, "unenhanced_sommerfeld_coefficient_mJ_per_K2_per_mol_of_atoms": 0.89, "density_g_per_cm3": 7.59, "volume_Å3_per_atom": 13.17, "magnetic_order": "none", "formation_energy_with_spin_orbit_eV_per_atom": -1.188, "band_gap_with_spin_orbit_eV": 0.0, "states_at_fermi_level_with_spin_orbit_per_eV_per_atom": 0.37, "dimensions_of_bonding": 3, "is_polar": false, "nearest_neighbours_Å": {"Ti–N": 2.07, "Ti–Zn": 2.8, "Ti–Au": 2.85}, "neighbours": {"Ti1": "3 N at 2.07 Å, 3 Zn at 2.80 Å and 9 Ti (3 at 2.85 and 6 at 3.01 Å)", "Ti2": "3 N at 2.07 Å, 3 Au at 2.85 Å and 9 Ti (3 at 2.85 and 6 at 3.01 Å)", "Au": "6 Ti at 2.85 Å and 6 Au at 3.01 Å [anticuboctahedron]", "Zn": "6 Ti at 2.80 Å and 6 Zn at 3.01 Å [anticuboctahedron]", "N": "6 Ti at 2.07 Å [NTi₆ octahedron, angles 87 to 93°]"}, "lowest_mixture_of_other_formulas": [{"formula": "Ti2AuN", "space_group": "Cmcm", "share_of_atoms": 0.4, "formation_energy_eV_per_atom": -1.259, "structure_is_from": "Alexandria"}, {"formula": "Ti3Zn3N", "space_group": "Fd-3m", "share_of_atoms": 0.292, "formation_energy_eV_per_atom": -0.807, "structure_is_from": "the Materials Project"}, {"formula": "Ti6N5", "space_group": "C2/m", "share_of_atoms": 0.183, "formation_energy_eV_per_atom": -1.854, "structure_is_from": "Alexandria"}, {"formula": "Ti3AuN", "space_group": "Pm-3m", "share_of_atoms": 0.125, "formation_energy_eV_per_atom": -1.138, "structure_is_from": "Alexandria"}], "energy_above_that_mixture_meV_per_atom": 42}, "structure": {"cell": {"a": 3.013, "c": 13.409}, "sites": [["Ti", "2g", 0, 0, 0.336], ["Ti", "2h", "1/3", "2/3", 0.168], ["Au", "1a", 0, 0, 0], ["Zn", "1d", "1/3", "2/3", 0.5], ["N", "2i", "2/3", "1/3", 0.2522]], "relaxed_in": "r²SCAN", "before_relaxation": {"source": "a calculated one from the Open Quantum Materials Database", "space_group": "P-6m2", "cell": {"a": 3.021, "c": 13.476}, "sites": [["Ti", "2g", 0, 0, 0.3356], ["Ti", "2h", "1/3", "2/3", 0.1672], ["Au", "1a", 0, 0, 0], ["Zn", "1d", "1/3", "2/3", 0.5], ["N", "2i", "2/3", "1/3", 0.2513]]}}, "notes_on_the_results": {"notes": ["Through its 3 N, each Ti shares edges with 3 Ti, and corners with 9 Ti (Ti–N–Ti 93 to 180°). That count leaves out Au and Zn.", "The formation energy is relative to ω-Ti (lower in r²SCAN than its usual form), fcc Au, hcp Zn and N₂ molecules.", "No lower state came from starting with parallel or opposed spins."]}, "run_times": {"relaxation_and_ground_state": ["The learned potential PET-MAD, first guess at the structure, which DFT may not use (8 atoms): 12 s on 4 vCPUs (AMD EPYC).", "r²SCAN single point, 9 runs: from 8 s (8 atoms, 432 k-points, light settings) to 41 s (16 atoms, 288 k-points, spin-polarised, light settings) on 4 vCPUs (AMD EPYC), summing to 2.6 min.", "r²SCAN single point, 2 runs (16 atoms, 288 k-points, spin-polarised, light settings): 21 to 23 s each on 16 vCPUs (AMD EPYC).", "r²SCAN relaxation (8 atoms, 432 k-points, 6 steps): 20 s on 4 vCPUs (AMD EPYC).", "r²SCAN single point with band energies (8 atoms, 507 k-points, bands at 174 k-points): 24 s on 4 vCPUs (AMD EPYC).", "r²SCAN single point with density of states (8 atoms, 300 k-points, 2,400-point k-mesh for the density of states): 21 s on 4 vCPUs (AMD EPYC).", "r²SCAN+SOC single point with density of states (8 atoms, 300 k-points, 2,400-point k-mesh for the density of states): 19 s on 16 vCPUs (AMD EPYC).", "Together these used 32 vCPU-minutes."]}}